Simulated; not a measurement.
{"formula": "TlPm(SeO4)2", "space_group": "C2/m", "property": "refractive index and optical absorption", "method": {"name": "r²SCAN by independent particles, moved to HSE06's gap, without excitons, local fields, phonons or spin–orbit coupling", "program": "our DFT code", "known_error": "We have no test with 4f electrons held in the core, and in our tests on 54 other crystals with direct gaps over 1.2 eV, it missed the refractive index measured below the gap by 3% on average."}, "notes": ["If p, d or f levels of Tl form a band edge, spin–orbit coupling mixes them, which can brighten a weak or forbidden transition, though not one that parity forbids, and can shrink the spread between polarisations. The 4f electrons of Pm are held in the core, so every transition from or to them is missing, and the real crystal can absorb light below these onsets.", "Coordinates of k are in the reciprocal axes of the conventional cell.", "The remaining notes are on the crystal's structure and ground state.", "Pm is calculated as trivalent, with its 4f electrons held in the core, so their moment and levels are left out. Its PAW file is pslibrary's, regenerated with an added f projector that was set by agreement with VASP.", "The gap in r²SCAN is usually too narrow, but the 4f levels that are left out, above all Pr's and Tb's, can really lie inside a wide gap, and make the real one narrower still.", "The ground state's values with spin–orbit coupling are our DFT code's without it, plus the changes that VASP finds in r²SCAN, since our DFT code can't add it with our PAW files that hold 4f electrons in the core."], "structure": {"cell": {"a": 9.067, "b": 5.844, "c": 8.544, "beta": 92.82}, "sites": [["Tl", "2a", 0, 0, 0], ["Pm", "2c", 0, 0, 0.5], ["Se", "4i", 0.3723, 0, 0.7251], ["O", "4i", 0.247, 0, 0.5785], ["O", "4i", 0.3052, 0, 0.8966], ["O", "8j", 0.0238, 0.2706, 0.299]], "relaxed_in": "r²SCAN", "starting_structure": "a calculated one from the Alexandria database"}, "values": {"refractive_index_at_long_wavelengths": 1.71, "electronic_permittivity": 2.93, "refractive_index_at_589_nm": 1.74, "refractive_index_at_589_nm_by_polarisation": {"along b": 1.72, "nearly perpendicular to the bc plane": 1.72, "at 6° from c": 1.76}, "birefringence_at_long_wavelengths": 0.041, "birefringence_at_589_nm": 0.043, "abbe_number": 40, "onset_of_direct_absorption_at_1_per_μm_eV": 5.69, "onset_above_band_gap_eV": 0.26, "onset_of_direct_absorption_at_10_per_μm_eV": 5.99, "direct_absorption_at_589_nm_per_μm": 0, "efficiency_of_an_ideal_solar_cell_0.5_μm_thick_by_direct_absorption_percent": 0.0}, "ground_state": {"method": "r²SCAN", "program": "our DFT code", "energy_above_hull_meV_per_atom": 0, "magnetic_order_without_4f_moments": "none"}, "notes_on_the_results": {"notes": ["Every transition is moved up by 0.95 eV, which makes the least direct gap 5.66 eV, as in HSE06. The band gap in HSE06 is 5.43 eV, and without phonons nothing is absorbed between the two.", "The transition across r²SCAN's least direct gap, at the zone-boundary point k = (1, 0, −0.5), is weak: its Kane energy 2|p|²/m is 0.59 eV, as a mean over polarisations. The first transition at that point whose mean Kane energy is 1 eV or more lies 1.28 eV higher.", "Some polarisation reaches 1 per μm at 5.66 eV, and at 5.80 eV all of them do, a spread of 0.14 eV. The first polarisation lies at 39° from a and the last along b, 90° apart.", "Up to 13 eV, the mean ε₂, smoothed by 0.1 eV, has peaks of 4.6 at 8.1 eV and 3.0 at 10.6 eV.", "The onsets share the error of HSE06's gap. In our tests on crystals other than halides to which it gave 4 to 6 eV, HSE06 missed 14 measured band gaps by 0.4 eV on average, nearly always too narrow, and 28 edges of absorption by as much, either way."]}, "run_times": {"this_property": ["Our DFT code, HSE06 single point with band energies (12 atoms, 24 k-points, bands at 2 k-points): 42 s on 16 vCPUs (Intel Xeon).", "Our DFT code, r²SCAN single point with independent-particle optics (12 atoms, 84 k-points, 42-point k-mesh for the optics, 102 bands, k·p interpolation between the k-points): 1.8 min on 4 vCPUs (Intel Xeon).", "Our DFT code, r²SCAN single point with independent-particle optics (12 atoms, 84 k-points, 1 k-point for the optics, 32 empty bands): 26 s on 4 vCPUs (Intel Xeon).", "Together these used 20 vCPU-minutes."]}}